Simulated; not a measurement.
{"formula": "CuAuAl2S4", "space_group": "I-42m", "property": "spin–orbit splittings at the band edges", "method": {"name": "r²SCAN with spin–orbit coupling", "program": "dft", "known_error": "In our tests on 11 semiconductors with no atom heavier than tellurium, r²SCAN's split-off energies were typically 5% under the measured ones (in Carrier and Wei, arXiv:cond-mat/0403409), while its gaps are usually too narrow, and its spin splittings have had only one test against measurement (Sakano et al., arXiv:1205.3005)."}, "notes": ["The bands, and so the gap, were made self-consistent with spin–orbit coupling, with no atom moved.", "The remaining notes are on the crystal's structure and ground state.", "r²SCAN puts Cu's and Ag's filled d levels too high, so such a compound's gap is typically 0.6 to 1.1 eV too narrow, and can close."], "values": {"r²SCAN_gap_without_the_coupling_eV": 1.4, "r²SCAN_gap_with_the_coupling_eV": 1.33, "valence_top_at": "Γ", "conduction_bottom_at": "Γ", "valence_spin_splitting_meV": 4, "valence_spin_splitting_coefficient_α_eV_Å": 0.17, "conduction_spin_splitting_meV": 0, "conduction_spin_splitting_coefficient_α_eV_Å": 0.08}, "structure": {"cell": {"a": 5.324, "c": 11.023}, "sites": [["Cu", "2a", 0, 0, 0], ["Au", "2b", 0, 0, 0.5], ["Al", "4d", 0, 0.5, 0.25], ["S", "8i", 0.234, 0.234, 0.1338]], "relaxed_in": "r²SCAN", "starting_structure": "a calculated one from the Alexandria database"}, "ground_state": {"method": "r²SCAN", "program": "dft", "energy_above_hull_meV_per_atom": 99, "magnetic_order": "none"}, "notes_on_the_results": {"notes": ["Without the coupling, neither edge is a threefold level that lies clear of the other bands, so no split-off energy is given.", "Spins at the valence edge: the band's two branches lie 4.2 meV apart. The edge lies 0.014 Å⁻¹ from Γ, where time reversal makes them meet, and under 1 meV higher than the band there. Near Γ they part by 2αk, with a linear coefficient α of 0.17 eV Å across [0 0 1] and next to nothing along it. The two branches carry next to no spin.", "Spins at the conduction edge: the band's two branches lie within 1 meV of each other. Near Γ they part by 2αk, with a linear coefficient α of 0.08 eV Å across [0 0 1] and next to nothing along it. The spins turn the opposite way to k as k goes round the point, in Dresselhaus's pattern. Their component along any one axis makes up at most 50% of their squared length, with each direction of k weighted by its splitting squared. Rashba's pattern makes up 0% of the spins' squared length, with the same weights."]}, "run_times": {"this_property": ["r²SCAN+SOC single point with band energies (8 atoms, 75 k-points, with a search for the band edges over many further k-points): 15 s on 16 vCPUs (AMD EPYC)."]}}